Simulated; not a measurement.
{"formula": "Ac2RhBr", "space_group": "R-3m", "property": "relaxed structure and formation energy", "method": {"name": "r²SCAN+rVV10", "program": "our DFT code", "known_error": "On compounds with a large volume per atom in our tests, it missed measured formation enthalpies by 0.06 eV per atom and volumes by 1.7% on average."}, "notes": ["A learned potential took the relaxation's first steps, and DFT finished it. No distortion of lower symmetry was looked for, except any that an order of spins or orbitals brings, so the crystal may be unstable against one.", "The values with spin–orbit coupling rest on a further run, with no atom moved. All the others leave it out. In our tests on six compounds, our DFT code and VASP differed by 0.01 eV per atom on average in the coupling's effect on the formation energy.", "The hull is built from a list of measured and predicted phases of these elements, in the same method. Most of those were relaxed by a learned potential and then loosely by DFT, which in a few left the potential's cell as it was.", "In our tests the cohesive energies of 22 transition metals missed by 0.4 eV per atom on average, and a compound carries its elements' errors in proportion.", "The states at the Fermi level are averaged over about 0.1 eV.", "The formation energy is relative to fcc Ac, fcc Rh and solid Br₂.", "Our list of phases has no other structure of this formula, so none was compared.", "Actinium has no stable isotope, so this crystal is radioactive."], "structure": {"cell": {"a": 4.291, "c": 24.647}, "sites": [["Ac", "6c", 0, 0, 0.2678], ["Rh", "3a", 0, 0, 0], ["Br", "3b", 0, 0, 0.5]], "relaxed_in": "r²SCAN+rVV10", "before_relaxation": {"source": "a calculated one from the Alexandria database", "space_group": "R-3m", "cell": {"a": 4.334, "c": 24.953}, "sites": [["Ac", "6c", 0, 0, 0.2685], ["Rh", "3a", 0, 0, 0], ["Br", "3b", 0, 0, 0.5]]}}, "values": {"formation_energy_eV_per_atom": -1.296, "energy_above_hull_meV_per_atom": 0, "cohesive_energy_eV_per_atom": 5.04, "band_gap_eV": 0.0, "states_at_fermi_level_per_eV_per_atom": 0.2, "unenhanced_sommerfeld_coefficient_mJ_per_K2_per_mol_of_atoms": 0.46, "density_g_per_cm3": 8.07, "volume_Å3_per_atom": 32.76, "magnetic_order": "none", "formation_energy_with_spin_orbit_eV_per_atom": -1.284, "band_gap_with_spin_orbit_eV": 0.0, "states_at_fermi_level_with_spin_orbit_per_eV_per_atom": 0.19, "dimensions_of_bonding": 3, "is_polar": false, "nearest_neighbours_Å": {"Ac–Rh": 2.96, "Ac–Br": 3.51}, "neighbours": {"Ac": "3 Rh at 2.96 Å and 3 Br at 3.51 Å", "Rh": "6 Ac at 2.96 Å [octahedron]", "Br": "6 Ac at 3.51 Å [BrAc₆ octahedron, angles 75 to 105°]"}, "lowest_mixture_of_other_formulas": [{"formula": "Ac2Rh", "space_group": "R-3m", "share_of_atoms": 0.5, "formation_energy_eV_per_atom": -0.559, "structure_is_by_analogy": true}, {"formula": "AcBr3", "space_group": "P6_3/m", "share_of_atoms": 0.333, "formation_energy_eV_per_atom": -2.394, "structure_is_from": "the Materials Project"}, {"formula": "AcRh", "space_group": "P6_3/mmc", "share_of_atoms": 0.167, "formation_energy_eV_per_atom": -0.72, "structure_is_by_analogy": true}], "energy_above_that_mixture_meV_per_atom": -99}, "notes_on_the_results": {"notes": ["Through its 3 Br, Ac shares edges with 3 Ac, and corners with 9 Ac (Ac–Br–Ac 75 to 180°). That count leaves out Rh.", "The relaxed crystal is itself among the listed phases, one from Alexandria.", "No lower state came from starting with parallel spins.", "It has no gap, as the valence and conduction bands overlap, by at least 0.48 eV.", "With spin–orbit coupling it has no gap, as the valence and conduction bands overlap by at least 0.39 eV. Without it there is none, as they overlap by at least 0.48 eV. The two overlaps come from different k-points, so a change in them needn't all be the coupling's."]}, "run_times": {"relaxation_and_ground_state": ["The learned potential PET-MAD, first guess at the structure, which DFT may not use (4 atoms): 9 s on 4 vCPUs (Intel Xeon).", "Our DFT code, r²SCAN+rVV10 single point, 4 runs (4 atoms): from 5 s (256 k-points, light settings) to 16 s (256 k-points, spin-polarised, light settings) on 4 vCPUs (AMD EPYC), summing to 47 s.", "Our DFT code, r²SCAN+rVV10 relaxation (4 atoms, 338 k-points, 6 steps): 44 s on 4 vCPUs (AMD EPYC).", "Our DFT code, r²SCAN+rVV10 relaxation (4 atoms, 2,048 k-points, 6 steps): 36 s on 16 vCPUs (AMD EPYC).", "Our DFT code, r²SCAN+rVV10 single point with band energies, 3 runs (4 atoms, 392 k-points): from 9 s (bands at 37 k-points) to 14 s (bands at 180 k-points) on 4 vCPUs (AMD EPYC), summing to 33 s.", "Our DFT code, r²SCAN+rVV10 single point with band energies (4 atoms, 392 k-points, bands at 612 k-points): 9 s on 16 vCPUs (AMD EPYC).", "Our DFT code, r²SCAN+rVV10 single point with density of states (4 atoms, 1,323 k-points): 7 s on 16 vCPUs (AMD EPYC).", "Our DFT code, r²SCAN+rVV10+SOC single point with density of states (4 atoms, 1,323 k-points): 38 s on 16 vCPUs (AMD EPYC).", "Our DFT code, r²SCAN+rVV10+SOC single point with band energies (4 atoms, 1,323 k-points, bands at 12 k-points): 42 s on 16 vCPUs (Intel Xeon).", "Together these used 44 vCPU-minutes."]}}